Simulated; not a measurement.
{"formula": "CrMnFeGa", "space_group": "I-4m2", "property": "magnetic moments under pressure", "method": {"name": "r²SCAN, from cells of slightly less and more volume with the shape and atoms relaxed, at 0 K", "program": "dft", "known_error": "In our tests of r²SCAN on three strongly magnetic metals, the net moment's fall with pressure was within 12% of the measured one in two of them, but three times too small in YFe₂, and in 29 crystals whose d ln m/d ln V was 1 or more, another meta-GGA found no magnetic order in half, and typically differed by a factor of two in the rest."}, "notes": ["The remaining notes are on the crystal's structure and ground state.", "r²SCAN puts the magnetic metals Cr, Fe and Co too low in energy beside many of their compounds, so one that has been made can seem unstable, most of all where that element is among its competing phases.", "r²SCAN can give a metal moments that are too large, or that the real one lacks, and can choose the wrong order."], "caution": "Some of these results are doubtful; see the notes after them.", "structure": {"cell": {"a": 3.771, "c": 7.476}, "sites": [["Cr", "2a", 0, 0, 0], ["Mn", "2c", 0, 0.5, 0.25], ["Fe", "2d", 0, 0.5, 0.75], ["Ga", "2b", 0, 0, 0.5]], "relaxed_in": "r²SCAN", "starting_structure": "a calculated one from the Open Quantum Materials Database"}, "values": {"log_moment_slope_with_log_volume": null, "hydrostatic_bulk_modulus_GPa": null}, "ground_state": {"method": "r²SCAN", "program": "dft", "energy_above_hull_meV_per_atom": 87, "magnetic_order": "ferrimagnetic"}, "notes_on_the_results": {"notes": ["Under pressure the stress doesn't follow the strain smoothly, as happens near a transition, so the numbers that follow may be far off, and don't count as results. With 2% less and more volume (steps of 0.02 in ln V), and the shape and atoms relaxed, in the same magnetic order, the pressure changes by +1.67 and −0.86 GPa, which is a bulk modulus of 63.3 GPa. Each 1% of volume changes a by 0.38% and c by 0.24%. The integral of the spin density's size, which is 2.39 μB per atom, changes by −2.73% when squeezed and by +3.43% when stretched, so d ln m/d ln V is 1.54. The net moment changes by −0.099 and +0.213 μB per formula unit.", "Its elastic constants didn't settle whether the structure is mechanically stable, and these results are for it with its symmetry kept.", "The remaining notes are on the crystal's structure and ground state.", "The crystal's relaxation began in space group F-43m with 4 atoms in the primitive cell, and didn't keep that symmetry."]}, "run_times": {"this_property": ["r²SCAN relaxation in a fixed cell, 7 runs (8 atoms, 800 k-points, spin-polarised, 1 step): 12 to 24 s each on 16 vCPUs, summing to 2.2 min."]}}